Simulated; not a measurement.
{"formula": "NaNO2", "space_group": "Imm2", "property": "the optical frequencies, with the atoms that move in each", "method": {"name": "lattice dynamics at Γ, starting from the crystal as relaxed in rVV10", "program": "VASP 6.6.1", "run_in": "rVV10", "as_run": ["VASP calculated the vibrations at Γ from displacements in rVV10, for the relaxed crystal."], "in_general": "The harmonic frequencies at the zone centre of the primitive cell are calculated in the ground state's own method and magnetic order, for a metal or an insulator. They leave out the longitudinal shift, anharmonicity and the rest of the zone, so they can't show that a crystal is stable. Against 15 or more crystals' measurements, r²SCAN's and HSE06's highest frequency was typically 2 or 3% off, more if soft. Our DFT code gives the force constants, or VASP the forces on displaced atoms, from which our own scripts take them. The scripts impose the crystal's symmetry and the acoustic sum rule, and find the modes."}, "notes": ["VASP calculated the vibrations at Γ from displacements in rVV10, for the relaxed crystal."], "values": {"lowest_optical_vibration_at_Γ_in_cm⁻¹": 142, "highest_vibration_at_Γ_without_the_longitudinal_shift_in_cm⁻¹": 1286}, "structure": {"cell": {"a": 3.492, "b": 5.412, "c": 5.516}, "sites": [["Na", "2a", 0, 0, 0], ["N", "2a", 0, 0, 0.4625], ["O", "4d", 0, 0.1975, 0.5877]], "relaxed_in": "rVV10", "starting_structure": "a measured one from the Crystallography Open Database"}, "notes_on_the_results": {"notes": ["Optical vibrations at Γ in cm⁻¹, each with the element that has the largest share of its kinetic energy: 142 (100% O), 162 (68% O), 167 (59% Na), 215 (50% Na), 219 (67% Na), 249 (47% O), 806 (83% O), 1154 (64% N), 1286 (53% N). In a polar crystal these are the transverse frequencies.", "Each element's frequency in cm⁻¹, if one of its atoms moved in every primitive cell, all in step, with the other atoms held, as a root mean square over sites and directions: Na 165, N 793 and O 562. That leaves out the forces between an atom and its own copies, the nearest 3.5 Å away, so an atom that moved alone could be far faster. The root mean square of all the frequencies at Γ, with the three acoustic ones as zero, is 567 cm⁻¹."]}, "run_times": {"this_calculation": ["VASP, rVV10 forces in one displaced cell for Γ phonons, 10 runs (4 atoms, 288 k-points): 24 to 77 s each on 16 vCPUs, summing to 7.6 min."]}}